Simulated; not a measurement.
{"formula": "CsCuScS3", "space_group": "Cmcm", "property": "relaxed structure and formation energy", "method": {"name": "r²SCAN", "program": "dft", "known_error": "On compounds other than oxides and halides in our tests, it missed measured formation enthalpies by 0.06 eV per atom and volumes by 1.6% on average. Its competing phases and elements may have used any of our builds. Put on one zero, their energies agreed within 0.13 meV per atom in nine of ten, but about one magnetic run in fifty ended in another state."}, "notes": ["A learned potential took the relaxation's first steps, and DFT finished it. No distortion of lower symmetry was looked for, except any that an order of spins or orbitals brings, so the crystal may be unstable against one.", "The hull is built from a list of measured and predicted phases of these elements, in the same method. Most of those were relaxed by a learned potential and then loosely by DFT, which in a few left the potential's cell as it was.", "In our tests the cohesive energies of 22 transition metals missed by 0.4 eV per atom on average, and a compound carries its elements' errors in proportion.", "The states at the Fermi level are averaged over about 0.1 eV.", "A label such as S1 counts that element's sites, in the structure's order.", "The formation energy is relative to bcc Cs, fcc Cu, hcp Sc (ferromagnetic in r²SCAN, unlike the real metal; the moments lower that metal by about 40 meV per Sc atom) and orthorhombic S₈.", "Our list of phases has no other structure of this formula, so none was compared.", "r²SCAN can give a metal moments that are too large, or that the real one lacks, and can choose the wrong order."], "caution": "Some of these results are doubtful; see the notes after them.", "structure": {"cell": {"a": 3.809, "b": 15.226, "c": 10.112}, "sites": [["Cs", "4c", 0, 0.2611, 0.25], ["Cu", "4c", 0, 0.5419, 0.25], ["Sc", "4a", 0, 0, 0], ["S", "4c", 0, 0.9583, 0.25], ["S", "8f", 0, 0.3894, 0.5512]], "relaxed_in": "r²SCAN", "before_relaxation": {"source": "a calculated one, made by putting other elements into a structure from the Materials Project or the Crystallography Open Database and relaxing it with the learned potential PET-OMat", "space_group": "Cmcm", "cell": {"a": 3.764, "b": 15.621, "c": 10.035}, "sites": [["Cs", "4c", 0, 0.2585, 0.25], ["Cu", "4c", 0, 0.5355, 0.25], ["Sc", "4a", 0, 0, 0], ["S", "4c", 0, 0.9504, 0.25], ["S", "8f", 0, 0.3905, 0.5548]]}}, "values": {"formation_energy_eV_per_atom": -1.42, "energy_above_hull_meV_per_atom": 22, "cohesive_energy_eV_per_atom": 4.33, "band_gap_eV": 0.0, "states_at_fermi_level_per_eV_per_atom": 0.49, "unenhanced_sommerfeld_coefficient_mJ_per_K2_per_mol_of_atoms": 1.16, "density_g_per_cm3": 3.82, "volume_Å3_per_atom": 24.43, "magnetic_order": "antiferromagnetic", "kind_of_order_is_decided_in_this_method": false, "net_moment_μB_per_formula_unit": 0.0, "dimensions_of_bonding": 3, "is_polar": false, "nearest_neighbours_Å": {"Cu–S": 2.27, "Sc–S": 2.59, "Cs–S": 3.56}, "neighbours": {"Cs": "8 S (2 at 3.56, 4 at 3.59 and 2 at 3.62 Å)", "Cu": "4 S (2 at 2.27 and 2 at 2.29 Å) and 4 Sc at 3.23 Å [CuS₄ tetrahedron, angles 105 to 125°]", "Sc": "6 S (4 at 2.59 and 2 at 2.61 Å) and 4 Cu at 3.23 Å [ScS₆ octahedron, angles 86 to 94°]", "S1": "2 Cu at 2.29 Å (113° apart), 2 Sc at 2.61 Å and 2 Cs at 3.56 Å", "S2": "1 Cu at 2.27 Å, 2 Sc at 2.59 Å and 3 Cs (2 at 3.59 and 1 at 3.62 Å)"}, "shortest_distances_of_other_pairs_Å": {"Cs–Cs": 3.81, "Cu–Cu": 3.81, "Sc–Sc": 3.81, "Cs–Cu": 3.84}, "lowest_mixture_of_other_formulas": [{"formula": "CsSc3S5", "space_group": "Pnma", "share_of_atoms": 0.5, "formation_energy_eV_per_atom": -2.153, "structure_is_from": "OQMD"}, {"formula": "CsCu2S2", "space_group": "I4/mmm", "share_of_atoms": 0.278, "formation_energy_eV_per_atom": -0.705, "structure_is_by_analogy": true}, {"formula": "CsCu3S3", "space_group": "Pm-3n", "share_of_atoms": 0.13, "formation_energy_eV_per_atom": -0.606, "structure_is_from": "Alexandria"}, {"formula": "Cs2S3", "space_group": "Cmc2_1", "share_of_atoms": 0.093, "formation_energy_eV_per_atom": -0.989, "structure_is_from": "the Materials Project"}], "energy_above_that_mixture_meV_per_atom": 22}, "notes_on_the_results": {"notes": ["Through its 4 S, Cu shares edges with 4 Sc, and corners with 2 Cu (Cu–S–Cu 113°). Through its 6 S, Sc shares edges with 4 Cu and 2 Sc, and corners with 2 Sc (Sc–S–Sc 152°). That count leaves out Cs.", "The magnetic order is undecided, since the lowest states are too close to rank with confidence."]}, "run_times": {"relaxation_and_ground_state": ["The learned potential PET-MAD, first guess at the structure, which DFT may not use (12 atoms): 38 s on 4 vCPUs (AMD EPYC).", "r²SCAN single point, 2 runs (12 atoms): 20 s (160 k-points, light settings) and 21 s (48 k-points, spin-polarised) on 4 vCPUs (Intel Xeon).", "r²SCAN single point, 13 runs (spin-polarised): from 15 s (12 atoms, 320 k-points) to 2.8 min (48 atoms, 40 k-points, light settings) on 16 vCPUs, summing to 7.8 min.", "r²SCAN relaxation (12 atoms, 144 k-points, spin-polarised, 5 steps): 20 s on 16 vCPUs (Intel Xeon).", "r²SCAN single point with band energies (24 atoms, 160 k-points, bands at 108 k-points, spin-polarised): 53 s on 16 vCPUs (Intel Xeon).", "Together these used 2.5 vCPU-hours."]}}